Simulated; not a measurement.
{"formula": "GaAl3As4", "space_group": "P-43m", "property": "surface energy and band edges", "of": {"face": "(2 1 0)", "terminations": ["Ga (out of GaAl), with half a plane of As at 0.64 Å, half a plane of Al at 1.27 Å and 2 As at 1.91 Å beneath it as cut", "half a plane of Al, with half a plane of As at 0.64 Å, Al (out of GaAl) at 1.27 Å and 2 As at 1.90 Å beneath it as cut"]}, "method": {"name": "r²SCAN on a slab, with HSE06 for the band edges that are marked so", "program": "dft", "known_error": "In our tests on ten faces, ionisation energies were on average 0.4 eV off in HSE06 and 0.8 in r²SCAN, and up to 1.1 and 1.7 too low (MgO), and seven faces' affinities 0.3 and 0.4 eV off on average, and up to 0.9 and 1.2; the surface energy is untested."}, "notes": ["The band edges are the crystal's own, and leave out the face's states in the gap, which either side may hold.", "The cut isn't flat, but goes round some atoms.", "The cut breaks 6.9 Al–As (2.46 Å) and 4.2 Ga–As (2.46 Å) bonds per nm², for the two new faces together.", "The slab's two sides differ, so its energy and stress are their means, and any pair of numbers is in the order of the terminations.", "The slab is bare and stoichiometric. A learned potential (PET-OMat) chose its cut and starting positions, from which r²SCAN relaxed it, with its middle held. A reconstruction may have been missed.", "The remaining notes are on the crystal's structure and ground state.", "The gap in r²SCAN is typically 20 to 30% too narrow, by our tests."], "caution": "Some of these results are doubtful; see the notes after them.", "structure": {"cell": {"a": 5.677}, "sites": [["Ga", "1a", 0, 0, 0], ["Al", "3c", 0, 0.5, 0.5], ["As", "4e", 0.2504, 0.2504, 0.2504]], "relaxed_in": "r²SCAN", "starting_structure": "an ordered model of a disordered alloy, made by putting other elements into a structure from the Materials Project or the Crystallography Open Database and relaxing it with the learned potential PET-OMat", "slab": {"atoms": 56, "thickness_A": 17.8, "surface_cell": {"a": 5.68, "b": 12.69, "gamma": 90.0}}}, "values": {"mean_surface_energy_J_per_m2": 1.0, "ionisation_energy_eV": [5.16, 5.42], "electron_affinity_eV": [3.64, 3.9], "ionisation_energy_hse06_eV": [5.33, 5.6], "electron_affinity_hse06_eV": [3.42, 3.7], "empty_surface_states_below_conduction_bottom_eV": 0.18, "mean_tensile_surface_stress_averaged_over_directions_N_per_m": 0.2, "outer_atoms_move_out_from_slab_middle_A": [{"Ga": -1.15}, {"Al": -1.57}]}, "ground_state": {"method": "r²SCAN", "program": "dft", "energy_above_hull_meV_per_atom": 3, "magnetic_order": "none"}, "notes_on_the_results": {"notes": ["Relaxing moves Al atoms by up to 1.8 Å, so the values are of a face that has rearranged, and may no longer end as it was cut."]}, "run_times": {"this_property": ["The learned potential PET-OMat, first guess at the structure, which DFT may not use (8 atoms): 11 s on 4 vCPUs (Intel Xeon).", "The learned potential PET-OMat, screening and relaxations of candidate slabs, 3 runs (at most 128 atoms): from 58 s (1 face) to 2.5 min (9 faces) on 16 vCPUs (AMD EPYC), summing to 4.9 min.", "r²SCAN single point, 7 runs (cell with vacuum): from 18 s (40 atoms, 12 k-points) to 2.4 min (56 atoms, 50 k-points) on 16 vCPUs (AMD EPYC), summing to 5.5 min.", "r²SCAN single point, 12 runs: from 8 s (8 atoms, 80 k-points) to 79 s (8 atoms, 1,300 k-points) on 4 vCPUs (AMD EPYC), summing to 5.8 min.", "r²SCAN relaxation in a fixed cell, 6 runs (cell with vacuum): from 13 s (24 atoms, 9 k-points, 5 steps) to 66 s (56 atoms, 6 k-points, 7 steps) on 16 vCPUs, summing to 2.9 min.", "r²SCAN single point with band energies, 3 runs (cell with vacuum): from 32 s (32 atoms, 16 k-points, bands at 24 k-points) to 2.0 min (56 atoms, 8 k-points, bands at 22 k-points) on 16 vCPUs (AMD EPYC), summing to 3.3 min.", "r²SCAN single point with band energies (8 atoms, 54 k-points, bands at 1 k-point): 7 s on 4 vCPUs (AMD EPYC).", "HSE06 single point with band energies (8 atoms, 54 k-points, bands at 1 k-point): 14 s on 16 vCPUs (AMD EPYC).", "HSE06 single point, 3 runs (cell with vacuum): from 3.1 min (24 atoms, 6 k-points) to 3.9 min (40 atoms, 3 k-points) on 16 vCPUs (AMD EPYC), summing to 11 min.", "Together these used 7.7 vCPU-hours.", "These runs were for 3 cuts of its faces together."]}}